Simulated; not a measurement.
{"formula": "MgZrN2", "space_group": "R-3m", "property": "electronic permittivity and Born charges", "method": {"name": "HSE06 perturbation theory, with the ions held, on the structure from r²SCAN", "program": "dft", "known_error": "In our tests of HSE06 on 19 crystals without moments, the electronic permittivity was typically 2% from the measured one, and at worst 35% too low."}, "notes": ["The indices and the reflectance, at normal incidence, hold well below the gap and above the vibrations, and the polarisability is by Clausius and Mossotti's relation. A single permittivity is a mean over directions, and the single index and the reflectance follow from the mean electronic permittivity. The principal indices are listed lowest first, and the birefringence is their spread.", "Tensors have x along a and y in the plane of a and b, and a Born tensor is that of the atom at its site's listed position, with a row for each direction of the field.", "The structure's stability wasn't tested in HSE06.", "The remaining notes are on the crystal's structure and ground state.", "The gap in r²SCAN is typically 20 to 30% too narrow, by our tests."], "caution": "Some of these results are doubtful; see the notes after them.", "values": {"electronic_permittivity": 7.1, "refractive_index": 2.67, "principal_refractive_indices": [2.42, 2.779, 2.779], "birefringence": 0.359, "reflectance_below_the_gap": 0.206, "electronic_polarisability_Å3_per_formula_unit": 7.34, "electronic_permittivity_tensor": [[7.73, 0, 0], [0, 7.73, 0], [0, 0, 5.86]], "born_charges_e": [{"site": "Mg", "mean": 2.28, "tensor": [[1.93, 0, 0], [0, 1.93, 0], [0, 0, 2.99]]}, {"site": "Zr", "mean": 5.19, "tensor": [[6.17, 0, 0], [0, 6.17, 0], [0, 0, 3.21]]}, {"site": "N", "mean": -3.73, "tensor": [[-4.05, 0, 0], [0, -4.05, 0], [0, 0, -3.1]]}]}, "structure": {"cell": {"a": 3.214, "c": 15.383}, "sites": [["Mg", "3a", 0, 0, 0], ["Zr", "3b", 0, 0, 0.5], ["N", "6c", 0, 0, 0.2461]], "relaxed_in": "r²SCAN", "starting_structure": "a calculated one from the Alexandria database"}, "ground_state": {"method": "r²SCAN", "program": "dft", "energy_above_hull_meV_per_atom": 11, "magnetic_order": "none"}, "notes_on_the_results": {"notes": ["Where the gap without exact exchange is narrow or closed, as it is here, HSE06's electronic permittivity can be far off.", "The remaining notes are on the crystal's structure and ground state.", "The crystal lies 11 meV per atom above another structure of this formula, one from the Materials Project in space group I4_1/amd."]}, "run_times": {"this_property": ["HSE06 single point (4 atoms, 108 k-points): 6 s on 16 vCPUs (AMD EPYC).", "HSE06 DFPT permittivity and Born charges with their ground state (4 atoms, 108 k-points, 864-point k-mesh for the field's response in a reduced basis, 1,176-point k-mesh for the sum of the electric susceptibility, 48-point k-mesh for the exact exchange in that response): 3.0 min on 16 vCPUs (AMD EPYC).", "Together these used 49 vCPU-minutes."]}}